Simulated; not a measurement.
{"molecule": "CoH(iPr-amd)", "what": "The cross section and rate for the ionisation of (N,N'-diisopropylacetamidinato)hydridocobalt by electrons, with its polarisability, in the gas", "formula": "C8H18CoN2", "ligands": {"iPr-amd": "N,N'-diisopropylacetamidinato"}, "about": "Each species is calculated as one molecule in vacuum, in its lowest form found. Molecules are chosen to fill series, and some have never been made.", "series": ["The ions of Co(iPr-amd)X, in the gas", "The ions of CoHX, in the gas", "The ions of CoH₂₋ₙ(iPr-amd)ₙ, in the gas"], "method": {"structure": "The lowest form found of the neutral, a quartet, from starts that the learned potential OrbMol-v2 proposed. It was relaxed in ωB97X-D3(BJ), in PySCF.", "cross_section": "The binary-encounter-Bethe (BEB) model of Kim and Rudd (Phys. Rev. A 50, 3954), a formula with no fitted constant, on the binding and kinetic energies of Hartree–Fock orbitals from PySCF 2.15.1. Those are in def2-TZVP. The level with the largest share (35%) of the orbital that ωB97X-D3(BJ)'s ion lacks is moved to ωB97M-V's vertical ionisation energy, as is any that lies above that, and the others keep Hartree–Fock's energies, which are often too deep. The rates depend strongly on those levels, so they're rougher than the peak. It's the total over all the ions that a collision gives, but leaves out excitation followed by autoionisation. Orbitals of like energies are listed together. Atoms beyond Ne have that basis uncontracted, and SBKJC core potentials, after Huo and Kim (Chem. Phys. Lett. 319, 576). Ionisation from those cores is left out.", "on_G₀W₀'s_levels": "The same sum, on ωB97X-D3(BJ)'s orbitals in that basis, with their binding energies from PySCF's G₀W₀ (density-fitted, by analytic continuation), and with no level moved. Each estimates a band of the photoelectron spectrum, without spin–orbit coupling, though beyond about 20 eV a real band often breaks up into satellites. Levels that DFT puts deeper than 40 eV only keep DFT's energies, and are marked so. A level's make-up is Löwdin's, in the free atoms' orbitals. Each spin has levels of its own, which only roughly stand for the ion's multiplets.", "dipole_and_polarisability": "ωB97M-V without its VV10 term, in PySCF, with all electrons in x2c-TZVPPall and diffuse functions. The polarisability is the electronic part alone, from the dipole in small static fields."}, "checks_against_measurements": ["On 1 measured peak cross section of a transition metal's compound, BEB on Hartree–Fock's levels is off by 0.30 Å² (2.0%), but that is too few to judge. BEB on G₀W₀'s levels is off by 9.7%.", "The rates, and the cross sections away from the peak, aren't checked.", "On 23 measured first photoelectron bands of transition metals' compounds (mostly closed shells), G₀W₀ is off by a mean of 0.25 eV (2.6%) and at most 0.7 eV, which passes the limit of 5% that was set beforehand. Their deeper levels aren't checked.", "On 16 measured polarisabilities (of hydrides, halides, three metallocenes and OsO4), ωB97M-V is off by a mean of 0.31 Å³ (3.6%), which passes the limit of 6% that was set beforehand, as do its trends. It had no case like this one, so this counts as unchecked."], "doubts": ["Some of these results are doubtful; see the notes after them."], "vertical_ionisation_energy_eV": {"ωB97M-V": 7.5, "PBE0-D3(BJ)": 7.29, "r²SCAN-D4": 7.05, "B2GP-PLYP-D3(BJ)": 7.57}, "Hartree–Fock_orbitals_[binding_eV,kinetic_eV,electrons]": [[8.6, 46.8, 2], [9.7, 27.0, 1], [10.2, 34.5, 1], [11.1, 60.5, 1], [11.9, 47.0, 2], [12.1, 39.6, 3], [13.1, 38.7, 2], [13.4, 33.6, 3], [13.5, 46.8, 2], [13.7, 36.1, 2], [13.9, 38.5, 1], [14.2, 143.9, 1, "moved to the ionisation energy"], [14.5, 30.0, 2], [14.5, 63.4, 1], [14.6, 27.7, 1], [14.6, 73.2, 3], [15.1, 30.4, 1], [15.2, 35.2, 1], [15.6, 30.3, 3], [15.8, 27.5, 1], [16.4, 28.6, 3], [16.6, 51.3, 2], [16.9, 30.6, 1], [17.1, 149.3, 1], [17.3, 182.7, 1], [17.8, 130.8, 1], [17.9, 34.9, 1], [18.2, 68.2, 1], [18.4, 30.7, 1], [18.6, 219.2, 1], [18.8, 146.2, 1], [19.2, 159.6, 1], [19.5, 36.8, 1], [19.6, 54.0, 1], [21.0, 38.3, 1], [21.1, 45.9, 1], [22.8, 40.2, 2], [25.3, 34.9, 4], [27.0, 37.1, 2], [27.2, 42.7, 2], [28.9, 37.6, 2], [31.6, 46.5, 2], [34.4, 48.4, 2], [76.3, 114.0, 3], [86.3, 116.3, 3], [120.3, 60.1, 1], [128.7, 60.9, 1], [305.9, 435.9, 16], [422.3, 601.8, 4]], "BEB_cross_section_Å²": {"8 eV": 0.019, "10 eV": 0.334, "12 eV": 1.02, "15 eV": 3.06, "20 eV": 8.39, "30 eV": 16.8, "50 eV": 24.4, "70 eV": 26.5, "100 eV": 26.3, "200 eV": 21.6, "500 eV": 13.1, "1000 eV": 8.08}, "its_peak": {"eV": 81, "Å²": 26.6}, "BEB_rate_coefficient_for_Maxwellian_electrons_m³_per_s": {"kT = 2 eV": {"value": 6.3e-16, "with_the_methods'_highest_and_lowest_ionisation_energies": [6.3e-16, 6.7e-16]}, "kT = 3 eV": {"value": 4.8e-15, "with_the_methods'_highest_and_lowest_ionisation_energies": [4.8e-15, 4.9e-15]}, "kT = 5 eV": {"value": 3.1e-14, "with_the_methods'_highest_and_lowest_ionisation_energies": [3.1e-14, 3.1e-14]}, "kT = 10 eV": {"value": 1.7e-13, "with_the_methods'_highest_and_lowest_ionisation_energies": [1.7e-13, 1.7e-13]}}, "on_G₀W₀'s_levels": {"G₀W₀_levels_[binding_eV,kinetic_eV,electrons,make-up]": [[7.8, 51.9, 2, "83% N 2p"], [8.9, 77.0, 1, "43% H 1s, 25% Co 3d"], [9.0, 43.9, 1, "54% H 1s"], [9.3, 177.3, 1, "78% Co 3d"], [9.5, 92.8, 1, "49% N 2p"], [10.1, 165.7, 1, "77% Co 3d"], [10.7, 65.1, 1, "30% N 2p, 22% Co 4s"], [10.8, 48.3, 1, "39% N 2p, 22% H 1s"], [10.9, 85.2, 1, "42% C 2p, 23% Co 3d"], [11.1, 46.4, 1, "26% H 1s, 25% C 2p"], [11.5, 54.4, 1, "57% C 2p"], [12.0, 112.2, 1, "42% Co 3d, 37% C 2p"], [12.0, 143.8, 1, "60% Co 3d, 25% C 2p"], [12.1, 42.9, 2, "59% C 2p, 24% H 1s"], [12.4, 86.8, 1, "38% C 2p, 29% Co 3d"], [12.5, 33.5, 2, "58% C 2p, 30% H 1s"], [12.5, 38.9, 1, "60% C 2p, 31% H 1s"], [12.7, 91.9, 1, "34% Co 3d, 32% C 2p"], [12.7, 200.8, 1, "89% Co 3d"], [12.8, 37.5, 2, "45% C 2p, 30% H 1s"], [12.8, 47.8, 1, "46% C 2p, 29% H 1s"], [13.2, 90.0, 1, "36% C 2p, 31% Co 3d"], [13.4, 110.0, 1, "43% Co 3d, 29% C 2p"], [13.7, 29.6, 3, "57% C 2p, 36% H 1s"], [13.7, 36.6, 2, "56% C 2p, 35% H 1s"], [13.8, 85.4, 1, "42% C 2p, 30% Co 3d"], [14.0, 68.1, 1, "44% C 2p, 26% H 1s"], [14.3, 30.1, 2, "66% C 2p, 27% H 1s"], [14.4, 33.3, 1, "66% C 2p, 22% H 1s"], [14.7, 51.6, 1, "50% C 2p, 25% H 1s"], [14.8, 28.4, 1, "60% C 2p, 32% H 1s"], [15.3, 32.9, 2, "58% C 2p, 20% H 1s"], [15.4, 28.7, 4, "64% C 2p, 23% H 1s"], [16.2, 34.5, 1, "58% C 2p"], [16.3, 39.8, 1, "55% C 2p"], [16.8, 31.9, 2, "55% C 2p, 24% N 2p"], [17.5, 36.4, 2, "44% C 2p"], [18.9, 39.9, 2, "30% C 2p, 28% H 1s"], [20.2, 40.9, 2, "30% C 2s, 23% N 2p"], [22.4, 35.8, 4, "48% C 2s, 33% H 1s"], [23.6, 38.5, 2, "42% C 2s, 26% H 1s"], [23.6, 43.3, 2, "38% C 2s, 23% C 2p"], [25.0, 38.7, 2, "59% C 2s"], [26.8, 46.8, 2, "34% N 2s, 30% C 2s"], [29.1, 49.1, 2, "40% N 2s, 34% C 2s"], [67.3, 113.9, 3, "100% Co 3p", "DFT's"], [71.5, 115.5, 3, "100% Co 3p", "DFT's"], [105.5, 59.9, 1, "99% Co 3s", "DFT's"], [109.5, 60.5, 1, "99% Co 3s", "DFT's"], [280.0, 435.5, 16, "99% C 1s", "DFT's"], [391.5, 601.3, 4, "100% N 1s", "DFT's"]], "BEB_cross_section_Å²": {"8 eV": 0.0262, "10 eV": 0.522, "12 eV": 1.41, "15 eV": 4.14, "20 eV": 10.4, "30 eV": 19.9, "50 eV": 28.1, "70 eV": 30.1, "100 eV": 29.8, "200 eV": 24.5, "500 eV": 14.8, "1000 eV": 9.13}, "its_peak": {"eV": 80, "Å²": 30.3}, "BEB_rate_coefficient_for_Maxwellian_electrons_m³_per_s": {"kT = 2 eV": 8.8e-16, "kT = 3 eV": 6.3e-15, "kT = 5 eV": 3.9e-14, "kT = 10 eV": 2e-13}, "agreement": "Its first level, at 7.83 eV, is 4% above ωB97M-V's vertical ionisation energy. Its peak is 14% above that on Hartree–Fock's levels, and its rate at kT = 3 eV is 31% above theirs."}, "in_ωB97M-V": {"dipole_moment_D": 4.1, "mean_polarisability_Å³": 21.9}, "atoms_in_ωB97X-D3(BJ)_Å": "Co 0.000 0.000 0.000; H -0.937 1.268 0.244; C -1.403 -3.525 -1.510; C -1.117 -3.108 -0.064; C -2.391 -2.655 0.646; N -0.152 -2.024 -0.011; C 1.161 -2.152 -0.143; C 1.895 -3.462 -0.281; N 1.765 -0.966 -0.167; C 3.203 -0.778 -0.237; C 3.493 0.513 -1.000; C 3.820 -0.742 1.166; H -0.486 -3.867 -2.015; H -2.143 -4.341 -1.552; H -1.800 -2.667 -2.076; H -0.722 -3.986 0.481; H -2.177 -2.379 1.690; H -2.812 -1.770 0.142; H -3.152 -3.451 0.642; H 2.301 -3.555 -1.301; H 2.742 -3.505 0.418; H 1.238 -4.320 -0.092; H 3.663 -1.613 -0.798; H 3.036 1.371 -0.479; H 4.577 0.698 -1.077; H 3.073 0.468 -2.016; H 4.912 -0.603 1.120; H 3.387 0.091 1.744; H 3.614 -1.673 1.717", "notes_on_the_results": {"doubts": ["The lowest state of CoH(iPr-amd)⁺ at the neutral's structure differs from the neutral's by more than one electron's orbital, so a spectrum's first strong band may be another's."]}, "run_times": ["ωB97X-D3(BJ) relaxations of a neutral species, with its vibrations, and its single points in four functionals and with spin–orbit coupling, and its ions at that structure, its Hartree–Fock orbitals and its dipole in small fields, in PySCF (29 atoms): 4,627 s on 16 vCPUs (AMD EPYC).", "ωB97X-D3(BJ) single points of a neutral and its cation, with the neutral's Hartree–Fock orbitals and G0W0 levels, in PySCF (29 atoms): 1,042 s on 16 vCPUs (AMD EPYC)."]}